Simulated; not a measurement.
{"formula": "Na3RuCl7", "space_group": "Cm", "property": "effective masses", "method": {"name": "r²SCAN+rVV10 without spin–orbit coupling or phonons, as the bare bands' conductivity masses, averaged over each edge's carriers at 300 K", "program": "The DFT code and BoltzTraP2 26.3.1"}, "notes": ["A carrier's mass is the harmonic mean over directions.", "The distance to the next band is the least at one k-point, among the states within 0.1 eV of the edge.", "The moments are held in their order, which a real crystal may have lost at 300 K. Another order, even of nearly the same energy, can halve or double a heavy mass.", "Values are capped at 50 mₑ. A heavier mass is only rough, and the interpolation's noise can make it far too light.", "The remaining notes are on the crystal's structure and ground state.", "Without a U, the gap in r²SCAN+rVV10 of a compound with moments on an open d shell can be several times too narrow.", "r²SCAN+rVV10 can choose the wrong magnetic order, or give one to a crystal that really has none."], "caution": "Some of these results are doubtful; see the notes after them.", "values": {"electron_mass_mₑ": 6.0, "electron_masses_by_direction_mₑ": {"along a": 3.1, "along b": 5.7, "normal to the ab plane": "over 50"}, "electron_density_of_states_mass_mₑ": 4.9, "effective_density_of_conduction_states_at_300_K_per_cm3": 2.7e+20, "distance_to_the_next_conduction_band_of_its_spin_eV": 0.06, "hole_mass_mₑ": 5.8, "hole_masses_by_direction_mₑ": {"along a": 3.1, "along b": 5.4, "normal to the ab plane": "over 50"}, "hole_density_of_states_mass_mₑ": 4.8, "effective_density_of_valence_states_at_300_K_per_cm3": 2.6e+20, "distance_to_the_next_valence_band_of_its_spin_eV": 0.53}, "structure": {"cell": {"a": 10.61, "b": 8.439, "c": 6.645, "beta": 94.86}, "sites": [["Na", "2a", 0, 0, 0], ["Na", "4b", 0.1694, 0.2725, 0.4725], ["Ru", "2a", 0.6596, 0, 0.9714], ["Cl", "2a", 0.0705, 0, 0.3891], ["Cl", "2a", 0.5307, 0, 0.2413], ["Cl", "2a", 0.795, 0, 0.7012], ["Cl", "4b", 0.0327, 0.3048, 0.8056], ["Cl", "4b", 0.2873, 0.3036, 0.1239]], "relaxed_in": "r²SCAN+rVV10", "starting_structure": "a calculated one from the Alexandria database"}, "ground_state": {"method": "r²SCAN+rVV10", "program": "dft", "energy_above_hull_meV_per_atom": 81, "magnetic_order": "antiferromagnetic", "kind_of_order_is_decided_in_this_method": false}, "notes_on_the_results": {"notes": ["Electrons: 3.07 mₑ along a, 5.73 along b and over 12000 normal to the ab plane, with a harmonic mean of 5.99. Their density-of-states mass, with all bands and valleys, is 4.86 mₑ. At the edge's own wavevector, the next band of its spin lies 0.20 eV higher. Among the states within 0.1 eV of the edge, that vertical distance falls to about 0.06 eV.", "Holes: 3.13 mₑ along a, 5.39 along b and 120 normal to the ab plane, with a harmonic mean of 5.84. Their density-of-states mass, with all bands and valleys, is 4.81 mₑ. At the edge's own wavevector, the next band of its spin lies 0.59 eV lower. Among the states within 0.1 eV of the edge, that vertical distance falls to about 0.53 eV.", "The gap of these bands, 0.39 eV, is well under HSE06's, 1.75, so their edges may be other states than the real ones, or have other shapes.", "The magnetic cell is twice as large as the crystal's primitive cell. That folds the bands, so the next band can be the same one, brought from another wavevector.", "The remaining notes are on the crystal's structure and ground state.", "The magnetic order is undecided, since the lowest states are too close to rank with confidence.", "The gap depends on the order: in r²SCAN+rVV10 and on the same k-points, another state, with a net moment of 2.0 μB per formula unit, has a gap that is 0.12 eV narrower.", "The ground state leaves out spin–orbit coupling, which is strong on Ru, and can change or remove the moments, and with them the order and any gap."], "on_the_method": {"known_error": "We have no test on magnets or on bands as narrow as its electrons' and holes', whose masses depend strongly on the functional, and whose real carriers often hop as small polarons."}}, "run_times": {"this_property": ["r²SCAN+rVV10 single point with band energies, 4 runs (22 atoms, 72 k-points, spin-polarised): from 50 s (bands at 33 k-points) to 4.6 min (bands at 320 k-points) on 16 vCPUs (Intel Xeon), summing to 12 min.", "BoltzTraP2, band interpolation and Boltzmann transport (22 atoms, 6 bands, 182 irreducible k-points): 2 s on 4 vCPUs (Intel Xeon).", "Together these used 3.3 vCPU-hours."]}}